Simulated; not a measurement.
{"formula": "In4As3P", "space_group": "Pmm2", "property": "second-order optical susceptibility", "method": {"name": "r²SCAN perturbation theory to third order, for the electrons at low frequency with the ions held, on the structure from r²SCAN+rVV10", "program": "The DFT code, with our own scripts for the figures over directions", "known_error": "The error of these figures isn't known, since our tests against measurement counted no such run."}, "notes": ["The response has local fields but no excitons, and keeps r²SCAN's own gap, which is about 0.4 eV on its k-mesh, though a mesh can miss the band edges.", "A direction in square brackets is a lattice vector's."], "caution": "Some of these results are doubtful; see the notes after them.", "structure": {"cell": {"a": 4.264, "b": 8.531, "c": 6.032}, "sites": [["In", "1a", 0, 0, 0], ["In", "1b", 0, 0.5, 0.0153], ["In", "2h", 0.5, 0.2559, 0.4997], ["As", "1c", 0.5, 0, 0.2544], ["As", "2g", 0, 0.2536, 0.7538], ["P", "1d", 0.5, 0.5, 0.2533]], "relaxed_in": "r²SCAN+rVV10", "starting_structure": "a calculated one from the Materials Project"}, "values": {"powder_d_pm_per_V": null, "largest_d_with_pump_and_harmonic_polarised_alike_pm_per_V": null}, "ground_state": {"method": "r²SCAN+rVV10", "program": "dft", "energy_above_hull_meV_per_atom": 2, "magnetic_order": "none"}, "notes_on_the_results": {"notes": ["This run failed a check, so its figures are only in these notes, as calculated, and aren't given as values. In r²SCAN+rVV10 the least direct gap is only 0.33 eV, which is too small for us to rely on a response of third order.", "d = χ⁽²⁾/2 in pm/V, with x, y and z along a, b and c: d₃₁ = +210, d₃₂ = −207, d₃₃ = −6.34, and symmetry gives the rest.", "Kurtz and Perry's root mean square over orientations, as for a powder, is 176 pm/V. With the pump and its harmonic polarised alike, d reaches 241 pm/V, along [011].", "The electrons' refractive index at low frequency is 3.487 for light polarised along a, 3.476 along b and 3.471 along c. Miller's ratio, the powder's d over the cube of the mean susceptibility of 11.1, is 0.129 pm/V.", "The k-points, the basis and the real-space grids leave an error of up to about 12% of the largest entry of χ⁽²⁾. That is the program's own bound, whose part from the k-points was 2 to 25 times the true error in our tests.", "The remaining notes are on the crystal's structure and ground state.", "In r²SCAN+rVV10, a gap as narrow as this crystal's is often half the real one, or less."]}, "run_times": {"this_property": ["r²SCAN DFPT Raman tensors and χ⁽²⁾ with their ground state (8 atoms, 72 k-points, 1,120-point k-mesh for the field's response in a reduced basis): 22 min on 16 vCPUs (AMD EPYC)."]}}